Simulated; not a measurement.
{"title": "On fluorinated monoclinic ZrO₂(-111), with 18.0 F per nm², one Zr atom takes 1 SCH₃ in exchange for the surface's halide", "sort": "ligand exchange", "process": "A model of a step in thermal atomic layer etching. Materials and reagents are varied systematically, so this pair needn't be a known or workable etch.", "surface": "fluorinated monoclinic ZrO₂(-111), with 18.0 F per nm². The reacting atom is one of the top Zr atoms, chosen for its bonds to F. As prepared it has 5 F and 3 O as neighbours, of which 1 F is terminal. But the starting surface here is a rebuilt form that a search found, 0.85 eV below the prepared one in r²SCAN+rVV10, in which the Zr atom has already come out onto the surface, 6.4 Å from its site, and has 6 F as neighbours. An O and an F have also traded sites 8 Å from that atom, which gives 0.2 eV of that gain.", "notation": "Each energy is that of its equation's right side less the left, so it's negative where energy is released. What isn't in square brackets is a gas.", "series": [{"series": "On fluorides and fluorinated surfaces, a metal atom takes 1 SCH₃ in exchange for the surface's halide", "what_changes": "the surface", "here": "fluorinated monoclinic ZrO₂(-111), with 18.0 F per nm²"}, {"series": "On fluorinated monoclinic ZrO₂(-111), with 18.0 F per nm², one Zr atom takes 1 of an anionic ligand in exchange for the surface's halide", "what_changes": "the ligand", "here": "SCH₃"}, {"series": "On fluorinated monoclinic ZrO₂(-111), with 18.0 F per nm², one Zr atom takes one SCH₃ after another", "what_changes": "their number", "here": 1}], "method": {"slab": "The slab was cut from the bulk crystal, with 3 trilayers, of which the lowest is held. Some of the top layer's O were each exchanged for two F, at places that were sought with the learned potential PET-MAD and ranked in r²SCAN+rVV10. That layer is an oxyfluoride, with about a quarter of the F below the surface. Its back has the same ending, which is held too. For this record DFT relaxed all but the 48 held atoms of the slab's 132 (Zr₃₆O₄₈F₄₈), in a periodic cell of 11.97 by 12.18 Å at 114° (1.33 nm²) that is 30 Å high.", "dft": "Plane-wave PAW DFT in our DFT code, with a cutoff of 570 eV (around which the plane waves fade out), the Γ point alone, Gaussian smearing of 0.02 eV and a dipole correction. Each gas is one molecule in a box, at the same cutoff. Structures were converged on r²SCAN+rVV10's own forces, to 0.03 eV/Å unless a doubt says otherwise, by our optimiser, in which a learned potential only chooses the next point. Each energy is then a single point with a search for lower electronic states, magnetic ones included. The values in HSE06-D3(BJ), rev-vdW-DF2, RPBE and ωB97M-V are such single points on r²SCAN+rVV10's structures, and not those methods' own minima or saddles. RPBE has no dispersion term, so can put a state that dispersion binds, as it does a large adsorbed molecule, far too high.", "search": "Each changed surface was searched with the potential PET-MAD-S 1.6, learned from r²SCAN without spin, with D3(BJ) added, in 480 to 768 relaxations from random starts, short hot dynamics, ligands placed anew and hops of anions. Only forms in which every ligand is whole and bonded to the reacting atom, and no other metal atom has moved by over 1.6 Å, were counted. Those counts include a deeper search, from new starts and with more moves of anions, for the starting surface, the surface with 1 SCH₃ on its Zr atom and 1 F fewer and the surface without its Zr atom and 4 F. The prepared surface stays the start unless DFT puts another form over 0.1 eV lower. A further search began from a form of the state before that DFT had relaxed. The vacancy was also searched without the limit on moves, which found nothing over 0.1 eV below the given form. More starts were then made from these states' forms and their relatives' (with other ligands, or more or fewer, on this slab or a like one), and most were first relaxed and ranked with a second learned potential. Such a start led DFT to the given form of [the starting surface], [the surface with 1 SCH₃ on its Zr atom and 1 F fewer] and [the surface without its Zr atom and 4 F]. This record's counts and times leave out that ranking, and the starts that weren't kept. Molecules' shapes and spins were searched with the learned potential OrbMol-v2. DFT relaxed the lowest one or few of each, and its own lowest is given. A lower form may exist."}, "known_errors": ["This sort missed our check against the temperatures at which chlorosilanes and TiCl₄ begin to etch fluoride powders, which tests only an order. Over 17 cases, the energy of an atom's whole removal from one flat face in r²SCAN+rVV10 put 28 of 38 like pairs (74%) in the measured order, where the mark was 75% and chance gives 50%. Those cases rest on seven slabs, and no other ligand or sort of surface was tested.", "A search with twice the effort and another seed led DFT to a form of one of the changed surfaces over 0.1 eV lower in 11 of 46 repeated cases (by up to 1.33 eV). Those repeats were made without any deeper search. On halides, slabs with 1.5 to 2.1 times the atoms changed 12 cases' energies by 0.076 eV on average (2.1% of their mean size), and by at most 0.22. VASP, on the same structures and where it found the same total moments, changed 26 cases' energies by 0.035 eV on average (1.3% of their mean size), and by at most 0.18. A finer k-mesh changed 24 cases' energies by 0.007 eV on average (0.2% of their mean size), and by at most 0.08.", "With two or more ligands on the atom, one search alone can miss a far lower form. ", "Molecules and crystals passed our check of the changes between like cases, against measured or tabulated enthalpies, which include the vibrations that these energies lack. r²SCAN+rVV10's mean errors, with their shares of the enthalpies' mean size, were 0.17 eV (5%) for 19 sublimations of halides, 0.10 eV (9%) for 13 gaseous dimers and adducts, 0.31 eV (33%) for 9 gas reactions that each exchange two to four F for Cl (half of it from InF₃ alone) and 0.33 eV (35%) for 4 reactions that form gaseous acetylacetonates. In the first two groups its values mostly lie above the enthalpies. On r²SCAN+rVV10's structures the four shares were 4, 8, 50 and 52% in HSE06-D3(BJ); 11, 10, 39 and 46% in rev-vdW-DF2; 43, 42, 41 and 53% in RPBE; 4, 5, 35 and 24% in ωB97M-V.", "Energies are electronic ones, extrapolated to no smearing, with no zero-point, thermal or entropy terms and no spin–orbit coupling. They hold for this slab and coverage, and the slab's size wasn't varied for this case.", "These are differences between minima. No barrier was calculated, nor any decomposition of the ligands, and each gas is the one written molecule, though some would condense or form larger ones."], "doubts": ["Some of these results are doubtful; see the notes after them."], "values": [{"quantity": "energy to take up the last ligand from its acid", "definition": "[the starting surface] + CH₃SH → [the surface with 1 SCH₃ on its Zr atom and 1 F fewer] + HF", "eV": {"r²SCAN+rVV10": 0.47, "HSE06-D3(BJ)": 0.23, "rev-vdW-DF2": 0.6, "RPBE": 1.75, "ωB97M-V": 0.42}, "agreement": "The 4 methods with dispersion agree on the sign, and span 0.37 eV, or 79% of r²SCAN+rVV10's value. RPBE, without dispersion, has the same sign as r²SCAN+rVV10."}, {"quantity": "energy for the atom to leave with its ligands", "definition": "[the surface with 1 SCH₃ on its Zr atom and 1 F fewer] → [the surface without its Zr atom and 4 F] + ZrF₃(SCH₃)", "eV": {"r²SCAN+rVV10": 3.11, "HSE06-D3(BJ)": 3.12, "rev-vdW-DF2": 2.44, "RPBE": 0.16, "ωB97M-V": 3.27}, "agreement": "The 4 methods with dispersion agree on the sign, and span 0.83 eV, or 27% of r²SCAN+rVV10's value. RPBE, without dispersion, has the same sign as r²SCAN+rVV10."}, {"quantity": "energy for the atom to leave as its plain halide", "definition": "[the starting surface] → [the surface without its Zr atom and 4 F] + ZrF₄", "eV": {"r²SCAN+rVV10": 2.66, "HSE06-D3(BJ)": 2.46, "rev-vdW-DF2": 2.09, "RPBE": 0.89, "ωB97M-V": 2.71}, "agreement": "The 4 methods with dispersion agree on the sign, and span 0.62 eV, or 23% of r²SCAN+rVV10's value. RPBE, without dispersion, has the same sign as r²SCAN+rVV10."}, {"quantity": "energy of the whole removal from this site", "definition": "[the starting surface] + CH₃SH → [the surface without its Zr atom and 4 F] + ZrF₃(SCH₃) + HF", "eV": {"r²SCAN+rVV10": 3.58, "HSE06-D3(BJ)": 3.34, "rev-vdW-DF2": 3.04, "RPBE": 1.91, "ωB97M-V": 3.69}, "agreement": "The 4 methods with dispersion agree on the sign, and span 0.65 eV, or 18% of r²SCAN+rVV10's value. RPBE, without dispersion, has the same sign as r²SCAN+rVV10."}], "notes": ["With 1 SCH₃, 1 of the surface's own O has changed site. That state's energy includes this, on which the methods can differ much.", "With 1 SCH₃, the Zr atom has moved 6.6 Å from its place in the rebuilt surface."], "states": {"about": "All of these are r²SCAN+rVV10's, unless a key names another method. An atom's number is its place in the cell, and a bonded neighbour is any atom within about 1.3 times the sum of the covalent radii. A slab's gap and edges are those of the whole thin slab at its k-points, surface states and underside included, so they aren't the material's own. Where a molecule has no bound empty level, its LUMO is a state of its box. The dipole is the whole cell's, and is positive where its positive end is on top. Numbers differ from state to state. Positions are those of the reacting atom, its ligands and their bonded neighbours, or of the atoms around a vacancy, with the vacuum along +z.", "each": [{"state": "the starting surface", "formula": "Zr₃₆O₄₈F₄₈", "other_starts_relaxed_by_dft_lie_higher_by_eV": [0.19, 0.33, 0.33, 0.37, 0.37, 0.43, 0.43, 0.85], "bonded_neighbours_Å": {"Zr112": "F128 1.89, F131 1.89, F95 1.90, F124 2.22, F130 2.22, F127 2.24"}, "bonds_that_tie_it_to_the_surface_Å": {"Zr112": [2.22, 2.22, 2.24]}, "bader_charges_e": {"Zr112": 2.82}, "gap_eV": {"r²SCAN+rVV10": 4.6, "HSE06-D3(BJ)": 5.74}, "band_edges_from_the_vacuum_eV": {"r²SCAN+rVV10": {"highest_filled": -9.79, "lowest_empty": -5.18}, "HSE06-D3(BJ)": {"highest_filled": -10.65, "lowest_empty": -4.91}}, "dipole_e_Å": -0.2, "positions_Å": "F95 0.27 -3.77 18.82; Zr112 -0.48 -2.16 18.16; F124 -1.20 -0.70 16.65; F127 0.88 -2.41 16.40; F128 -1.99 -1.82 19.26; F130 -1.85 -3.40 16.92; F131 0.73 -0.84 18.77"}, {"state": "the surface with 1 SCH₃ on its Zr atom and 1 F fewer", "formula": "Zr₃₆CH₃SO₄₈F₄₇", "other_starts_relaxed_by_dft_lie_higher_by_eV": [0.45, 0.62, 0.67, 0.69, 0.7, 1.22, 1.22, 1.26, 1.26], "bonded_neighbours_Å": {"Zr111": "F128 1.88, F130 1.89, F131 2.07, F124 2.16, F127 2.24, S132 2.64"}, "bonds_that_tie_it_to_the_surface_Å": {"Zr111": [2.07, 2.16, 2.24]}, "ligands'_bonds_to_metal_atoms_Å": ["SCH₃: S132–Zr98 3.23, S132–Zr106 2.72, S132–Zr111 2.64"], "rise_from_its_starting_place_Å": -0.32, "bader_charges_e": {"Zr111": 2.74, "S132": -0.59, "sum over the ligands": -0.44}, "gap_eV": {"r²SCAN+rVV10": 3.43, "HSE06-D3(BJ)": 4.32}, "band_edges_from_the_vacuum_eV": {"r²SCAN+rVV10": {"highest_filled": -8.23, "lowest_empty": -4.79}, "HSE06-D3(BJ)": {"highest_filled": -8.86, "lowest_empty": -4.54}}, "dipole_e_Å": 0.05, "positions_Å": "Zr98 -4.25 5.50 14.26; Zr106 -4.42 2.02 14.60; Zr111 -5.75 1.80 17.84; F124 -6.88 3.22 16.66; F127 -4.49 0.78 16.31; F128 -6.80 2.46 19.26; F130 -4.42 1.11 19.00; F131 -7.12 0.45 17.07; S132 -4.05 3.54 16.83; C133 -2.42 3.05 17.47; H134 -1.65 3.42 16.79; H135 -2.31 3.52 18.45; H136 -2.35 1.97 17.57"}, {"state": "CH₃SH", "formula": "CH₄S", "bonded_neighbours_Å": {"H1": "S2 1.34"}, "bader_charges_e": {"H1": -0.06, "S2": 0.02}}, {"state": "HF", "formula": "HF", "bonded_neighbours_Å": {"H1": "F2 0.92"}, "bader_charges_e": {"H1": 0.72, "F2": -0.72}}, {"state": "the surface without its Zr atom and 4 F", "formula": "Zr₃₅O₄₈F₄₄", "other_starts_relaxed_by_dft_lie_higher_by_eV": [0.06, 0.09, 0.1, 0.12, 0.15, 1.17, 1.21, 1.3, 1.33, 1.37], "bonded_neighbours_Å": {"F123": "Zr105 1.89", "F126": "Zr111 1.89", "F121": "Zr102 1.89", "Zr105": "F123 1.89, F99 2.23, O92 2.12, O109 2.15, O89 2.19, O86 2.23, O79 2.25", "F124": "Zr106 1.90", "Zr112": "F127 1.88, F117 2.12, F100 2.24, F114 2.41, O85 2.06, O109 2.15, O89 2.16", "Zr106": "F124 1.90, F119 2.19, O88 2.11, O108 2.13, O85 2.16, O91 2.25, O80 2.30"}, "gap_eV": {"r²SCAN+rVV10": 4.55, "HSE06-D3(BJ)": 5.69}, "dipole_e_Å": 0.01, "positions_Å": "Zr105 8.45 9.46 14.56; Zr106 14.61 13.20 14.60; Zr112 11.37 10.92 15.24; F121 5.50 10.90 16.69; F123 8.24 9.57 16.44; F124 14.81 12.93 16.47; F126 4.81 7.33 17.01"}, {"state": "ZrF₃(SCH₃)", "formula": "ZrCH₃SF₃", "other_starts_relaxed_by_dft_lie_higher_by_eV": [0.0], "bonded_neighbours_Å": {"Zr1": "F4 1.90, F2 1.90, F3 1.90, S5 2.42"}, "bader_charges_e": {"Zr1": 2.58, "F2": -0.69, "F3": -0.69, "F4": -0.69, "S5": -0.53}, "homo_lumo_gap_eV": {"r²SCAN+rVV10": 4.34, "HSE06-D3(BJ)": 5.22}, "positions_Å": "Zr1 8.22 7.60 9.60; F2 7.59 6.05 8.68; F3 6.73 8.74 9.90; F4 9.06 7.13 11.23; S5 9.80 8.73 8.17; C6 8.45 8.82 6.92; H7 8.30 9.86 6.64; H8 8.73 8.23 6.05; H9 7.48 8.45 7.28"}, {"state": "ZrF₄", "formula": "ZrF₄", "bonded_neighbours_Å": {"Zr1": "F5 1.90, F3 1.90, F2 1.90, F4 1.90"}, "bader_charges_e": {"Zr1": 2.75, "F5": -0.69}}]}, "notes_on_the_results": {"doubts": ["In the surface with 1 SCH₃ on its Zr atom and 1 F fewer, 4 atoms that lay over 6 Å from the site have moved by over 0.9 Å, so its energy includes a wider rearrangement, and may depend on the cell."]}, "run_times": ["r²SCAN+rVV10 relaxation in our DFT code, with the learned potential PET-MAD choosing the steps, 40 runs (127 to 136 atoms): 41 to 286 s each on 16 vCPUs (AMD EPYC, AMD EPYC 9755, Intel Xeon, Intel Xeon 6975P-C).", "r²SCAN+rVV10 single point in our DFT code, with a search for lower electronic states, 40 runs (127 to 136 atoms): 79 to 359 s each on 16 vCPUs (AMD EPYC, AMD EPYC 9755, Intel Xeon).", "search for low forms with the learned potential PET-MAD and D3(BJ), 9 runs (127 to 136 atoms): 996 to 5,855 s each on 16 vCPUs (AMD EPYC, Intel Xeon).", "search for low forms with the learned potential PET-MAD and D3(BJ), 2 runs (132 atoms): 2,909 to 4,368 s each on 32 vCPUs (AMD EPYC, Intel Xeon).", "rev-vdW-DF2 single point in our DFT code, with a search for lower electronic states, 4 runs (127 to 136 atoms): 92 to 164 s each on 16 vCPUs (AMD EPYC 9755).", "RPBE single point in our DFT code, with a search for lower electronic states, 4 runs (127 to 136 atoms): 79 to 126 s each on 16 vCPUs (AMD EPYC 9755).", "HSE06-D3(BJ) single point in our DFT code, with a search for lower electronic states, 4 runs (127 to 136 atoms): 18 to 22 s each on one H100.", "ωB97M-V single point in our DFT code, with a search for lower electronic states, 4 runs (127 to 136 atoms): 46 to 85 s each on one H100.", "search for a molecule's low forms with the learned potential OrbMol-v2, 4 runs (2 to 9 atoms): 11 to 20 s each on 8 vCPUs (AMD EPYC, Intel Xeon).", "r²SCAN+rVV10 relaxation of a molecule in our DFT code, with the learned potential OrbMol-v2 choosing the steps, 5 runs (2 to 9 atoms): 12 to 113 s each on 16 vCPUs (AMD EPYC, Intel Xeon).", "r²SCAN+rVV10 single point of a molecule in our DFT code, with a search for lower electronic states, 5 runs (2 to 9 atoms): 32 to 225 s each on 8 vCPUs (AMD EPYC, AMD EPYC 9755, Intel Xeon).", "rev-vdW-DF2 single point of a molecule in our DFT code, with a search for lower electronic states, 4 runs (2 to 9 atoms): 18 to 103 s each on 8 vCPUs (AMD EPYC, Intel Xeon).", "RPBE single point of a molecule in our DFT code, with a search for lower electronic states, 4 runs (2 to 9 atoms): 9 to 22 s each on 8 vCPUs (AMD EPYC, AMD EPYC 9755).", "HSE06-D3(BJ) single point of a molecule in our DFT code, with a search for lower electronic states, 2 runs (2 to 6 atoms): 19 to 25 s each on 8 vCPUs (AMD EPYC).", "ωB97M-V single point of a molecule in our DFT code, with a search for lower electronic states, 2 runs (2 to 6 atoms): 66 to 85 s each on 8 vCPUs (AMD EPYC).", "HSE06-D3(BJ) single point of a molecule in our DFT code, with a search for lower electronic states (9 atoms): 9 s on one H100.", "ωB97M-V single point of a molecule in our DFT code, with a search for lower electronic states (9 atoms): 17 s on one H100.", "HSE06-D3(BJ) single point of a molecule in our DFT code, with a search for lower electronic states (5 atoms): 12 s on one H200.", "ωB97M-V single point of a molecule in our DFT code, with a search for lower electronic states (5 atoms): 14 s on one H200."]}